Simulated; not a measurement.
{"formula": "Cr3C2", "space_group": "Cmcm", "property": "surface energy and work function", "of": {"face": "(0 0 1)", "termination": "half a plane of CrC, with Cr at 1.27 Å beneath it as cut"}, "method": {"name": "r²SCAN on a slab", "program": "dft", "known_error": "In our r²SCAN tests on four faces of Fe and Ni, work functions were 0.25 to 1.0 eV too low, and Fe's mean surface energy matched measurement; other magnets' are untested."}, "notes": ["The slab was started in the crystal's magnetic order, and no other was tried at the face.", "The surface stress is rough: in our test on one face of a metal, it went from 0.8 to 1.9 N/m with the mesh and the thickness.", "The moments are sizes, for each element's outermost atoms, however deep those lie. Each is within a sphere whose radius is about 0.4 of its atom's shortest bond, so a change in that bond at the face changes the value by that alone.", "The cut leaves half of one plane on each side, and a face that ends in a whole plane can have very different values.", "The cut breaks 46.1 Cr–Cr (2.54 to 2.93 Å) and 30.7 Cr–C (1.99 to 2.45 Å) bonds per nm², for the two new faces together.", "The slab is bare and stoichiometric. A learned potential (PET-OMat) chose its cut and starting positions, from which r²SCAN relaxed it. A reconstruction may have been missed, and no other thickness was tried.", "The remaining notes are on the crystal's structure and ground state.", "A real form can lie above another if it is made at high pressure or temperature. DFT can also misrank two forms, as r²SCAN puts rutile above anatase, and hcp Co above bcc.", "r²SCAN puts the magnetic metals Cr, Fe and Co too low in energy beside many of their compounds, so one that has been made can seem unstable, most of all where that element is among its competing phases.", "r²SCAN can give a metal moments that are too large, or that the real one lacks, and can choose the wrong order."], "values": {"surface_energy_J_per_m2": 2.05, "work_function_eV": 4.36, "tensile_surface_stress_averaged_over_directions_N_per_m": 0.4, "outer_atoms_move_out_from_slab_middle_A": {"Cr": -0.05, "C": -0.3}, "moment_within_spheres_of_topmost_atoms_μB": {"Cr": 1.93}, "their_moment_within_spheres_in_the_crystal_μB": {"Cr": 1.04}}, "structure": {"cell": {"a": 2.823, "b": 9.227, "c": 7.023}, "sites": [["Cr", "4c", 0, 0.102, 0.25], ["Cr", "8f", 0, 0.36, 0.0694], ["C", "4a", 0, 0, 0], ["C", "4c", 0, 0.7458, 0.25]], "relaxed_in": "r²SCAN", "starting_structure": "a calculated one from the Materials Project", "slab": {"atoms": 40, "thickness_A": 14.0, "surface_cell": {"a": 2.82, "b": 9.23, "gamma": 90.0}}}, "ground_state": {"method": "r²SCAN", "program": "dft", "energy_above_hull_meV_per_atom": 26, "magnetic_order": "antiferromagnetic"}, "notes_on_the_results": {"notes": ["Another cut of this face gives 2.18 J/m², as the mean of its two sides.", "The remaining notes are on the crystal's structure and ground state.", "The crystal lies 26 meV per atom above another structure of this formula, a measured one (COD 9009906) in space group Pnma."]}, "run_times": {"this_property": ["The learned potential PET-OMat, first guess at the structure, which DFT may not use (20 atoms): 8 s on 4 vCPUs (Intel Xeon).", "The learned potential PET-OMat, screening and relaxations of candidate slabs, 4 runs: from 44 s (at most 96 atoms, 1 face) to 2.7 min (at most 140 atoms, 7 faces) on 16 vCPUs (AMD EPYC), summing to 7.5 min.", "r²SCAN relaxation in a fixed cell, 4 runs (spin-polarised, cell with vacuum): from 20 min (40 atoms, 52 k-points, 7 steps) to 82 min (80 atoms, 24 k-points, 7 steps) on 16 vCPUs, summing to 2.8 h.", "r²SCAN single point (100 atoms, 40 k-points, spin-polarised, cell with vacuum): 16 min on 32 vCPUs (AMD EPYC).", "r²SCAN single point, 6 runs (spin-polarised): from 1.8 min (20 atoms, 1,200 k-points) to 70 min (80 atoms, 48 k-points, cell with vacuum) on 16 vCPUs (AMD EPYC), summing to 94 min.", "Together these used 80 vCPU-hours.", "These runs were for 4 cuts of its faces together."]}}